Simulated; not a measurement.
{"formula": "RbIn5S8", "space_group": "C2/m", "property": "lattice thermal conductivity", "of": {"temperature_K": 300}, "method": {"name": "harmonic phonons by finite displacements in r²SCAN", "program": "Our DFT code for the forces and phonopy 4.13 for the interpolation, with our own scripts for the force constants and sums", "known_error": "In our tests of r²SCAN, 11 of 136 crystals with a measured structure had an imaginary mode, and in 7 crystals whose lowest mode was at 20i to 73i cm⁻¹, VASP's lay within 9 cm⁻¹ of it."}, "notes": ["Wavevectors q are in the reciprocal axes of the conventional cell.", "The remaining notes are on the crystal's structure and ground state.", "The gap in r²SCAN is typically 20 to 30% too narrow, by our tests."], "structure": {"cell": {"a": 19.122, "b": 3.883, "c": 9.346, "beta": 103.11}, "sites": [["Rb", "2a", 0, 0, 0], ["In", "2d", 0, 0.5, 0.5], ["In", "4i", 0.1484, 0, 0.4224], ["In", "4i", 0.2111, 0, 0.8389], ["S", "4i", 0.0837, 0, 0.6313], ["S", "4i", 0.2634, 0, 0.3469], ["S", "4i", 0.3345, 0, 0.0209], ["S", "4i", 0.4264, 0, 0.705]], "relaxed_in": "r²SCAN", "starting_structure": "a calculated one from the Materials Project"}, "values": {"conductivity_W_per_m_K": null}, "ground_state": {"method": "r²SCAN", "program": "our DFT code", "energy_above_hull_meV_per_atom": 0, "magnetic_order": "none"}, "notes_on_the_results": {"notes": ["No conductivity was calculated, since the Boltzmann equation needs every phonon to be real.", "There are imaginary modes at 2 of the 6 wavevectors that were calculated. The lowest calculated mode is 20i cm⁻¹ at q = (1/2, 1/2, 0). It has 95% of its kinetic energy on Rb, and moves the atoms mostly along a. Rb moves furthest. So the crystal would probably distort at 0 K, unless zero-point motion prevents it. Heat can make such a structure stable, which harmonic phonons can't show."]}, "run_times": {"this_property": ["Our DFT code, r²SCAN single point (14 atoms, 80 k-points): 20 s on 4 vCPUs (AMD EPYC).", "Our DFT code, r²SCAN single point, 121 runs: from 10 s (14 atoms, 80 k-points) to 29 s (28 atoms, 40 k-points) on 16 vCPUs (AMD EPYC), summing to 36 min.", "Our DFT code, r²SCAN DFPT permittivity and Born charges with their ground state (14 atoms, 60 k-points, further k-points of its own for the field's response): 47 s on 16 vCPUs (AMD EPYC).", "phonopy, phonon spectrum and thermal properties from given force constants (14 atoms): 4 s on 4 vCPUs (AMD EPYC).", "phonopy, phonon density of states from given force constants (14 atoms): 2 s on 4 vCPUs (AMD EPYC).", "Together these used 9.9 vCPU-hours."]}}